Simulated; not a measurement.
{"formula": "BaSrNb4O12", "space_group": "P4/mmm", "property": "refractive index and optical absorption", "method": {"name": "r²SCAN by independent particles, moved to HSE06's gap, without excitons, local fields, phonons or spin–orbit coupling", "program": "dft", "known_error": "In our tests on 54 crystals with direct gaps over 1.2 eV, it missed the refractive index measured below the gap by 3% on average, while Abbe numbers were about a quarter too high, and absorption near the edge was often only half the measured."}, "notes": ["The onsets share the error of HSE06's gap. In our tests on 25 oxides of early transition metals to which it gave 2 to 4 eV, HSE06 missed the measured gap, mostly an edge of absorption, by 0.4 eV on average, and was usually too wide.", "The remaining notes are on the crystal's structure and ground state.", "The gap in r²SCAN is typically 20 to 30% too narrow, by our tests."], "structure": {"cell": {"a": 5.622, "c": 7.949}, "sites": [["Ba", "1a", 0, 0, 0], ["Sr", "1d", 0.5, 0.5, 0.5], ["Nb", "4i", 0, 0.5, 0.252], ["O", "2e", 0, 0.5, 0.5], ["O", "2f", 0, 0.5, 0], ["O", "8r", 0.2518, 0.2518, 0.2546]], "relaxed_in": "r²SCAN", "starting_structure": "a calculated one from the Materials Project"}, "values": {"refractive_index_at_long_wavelengths": 2.27, "electronic_permittivity": 5.15, "refractive_index_at_589_nm": 2.39, "birefringence_at_long_wavelengths": 0.0, "birefringence_at_589_nm": 0.0, "abbe_number": 14, "onset_of_direct_absorption_at_1_per_μm_eV": 3.22, "onset_above_band_gap_eV": 0.46, "onset_of_direct_absorption_at_10_per_μm_eV": 3.69, "direct_absorption_at_589_nm_per_μm": 0, "efficiency_of_an_ideal_solar_cell_0.5_μm_thick_by_direct_absorption_percent": 3.8}, "measured": ["Measured on Ba0.5Sr0.5Nb2O6 (alloy, P4bm): refractive index 2.2734 (single crystal, at 632.8 nm, along c, 298 K).", "Measured on Ba0.5Sr0.5Nb2O6 (alloy, P4bm): refractive index 2.3123 (single crystal, at 632.8 nm, in the basal plane, 298 K).", "Measured on Ba0.5Sr0.5Nb2O6 (alloy, P4bm): refractive index 2.2734 (single crystal, at 632.8 nm, along c).", "Measured on Ba0.5Sr0.5Nb2O6 (alloy, P4bm): size of the birefringence 0.039 (single crystal, at 632.8 nm, 298 K)."], "ground_state": {"method": "r²SCAN", "program": "dft", "energy_above_hull_meV_per_atom": 86, "magnetic_order": "none"}, "notes_on_the_results": {"notes": ["Every transition is moved up by 0.88 eV, which makes the least direct gap 2.76 eV, as in HSE06. That is also its band gap. The calculated cell is nearly 4 copies of a smaller one, whose bands it folds together, so the least direct gap here may be an indirect gap of that smaller cell.", "The transition across r²SCAN's least direct gap, at Γ in this cell's folded zone, is weak: its Kane energy 2|p|²/m is 0.06 eV, as a mean over polarisations. Several states lie at each end, and the Kane energy is summed over those at one end. The first transition at that point whose mean Kane energy is 1 eV or more lies 0.74 eV higher.", "Direct absorption that is under 1 per μm, but can still matter in a thick piece, begins at the least direct gap of 2.76 eV.", "The polarisations' onsets lie close together: their spread, from where one reaches 1 per μm to where all do, is 0.01 eV.", "Up to 10 eV, the mean ε₂, smoothed by 0.1 eV, has peaks of 7.4 at 6.4 eV and 5.5 at 9.7 eV.", "Sunlight (AM1.5G) offers 3.4 mA/cm² above the band gap of 2.76 eV, of which a film 500 nm thick on a mirror, with no reflection at its front, absorbs 1.7. With only the radiative loss of a perfect absorber with that gap, a film's efficiency would be 3.8%."]}, "run_times": {"this_property": ["HSE06 single point (18 atoms, 32 k-points): 18 s on 16 vCPUs (AMD EPYC).", "r²SCAN single point with independent-particle optics (18 atoms, 64 k-points, 157 bands, k·p interpolation between the k-points): 98 s on 4 vCPUs (AMD EPYC).", "r²SCAN single point with independent-particle optics (18 atoms, 64 k-points, 1 k-point for the optics, 56 empty bands): 20 s on 4 vCPUs (AMD EPYC).", "Together these used 13 vCPU-minutes."]}}